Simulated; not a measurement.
{"formula": "TaNb3Ru4", "space_group": "P4/mmm", "property": "orbital make-up of the electronic states", "method": {"name": "r²SCAN, with Löwdin's projections of the states", "program": "our DFT code", "known_error": "In our tests on 61 crystals, our DFT code and VASP agreed within 0.05 eV on a centre and 1 point on a share nine times in ten, but another choice of orbitals often changes a share by 10 to 60% of itself, and typically moves a centre by 0.1 eV, or by 0.3 for an early metal's d and 0.7 for a metal's p."}, "notes": ["Our DFT code projects the states on free atoms' orbitals, made orthogonal by Löwdin's method, and our own script averages over energy, so counts and shares are approximate.", "A shell's centre is the mean energy of the middle 80% of its filled states, over all its element's atoms, and its marks are the means around their 10% and 90% points. Its count includes its share of the bonds, so a formally empty shell has one too.", "Energies are from the Fermi level, and states are counted down to −12 eV, or −17 for Ta 5d and Nb 4d. A shell may have gaps between its marks, so its centre is a mean and needn't be a level. Weight in a distant band can pull a mark far out, and the centre too.", "Densities of states are of both spins, and are converged to about 5%, except beside narrow peaks and in dips. Those at the Fermi level are averaged over about 0.1 eV, so beside a steep edge they take in its tail.", "The rest of the states lies in shells that aren't named, such as most elements' outer s, or in no orbital, as between the atoms. Most metals' empty p shells aren't projected on, so their neighbours' counts and shares take in part of that weight.", "These states are calculated without spin–orbit coupling, which would split Ta 5d."], "structure": {"cell": {"a": 3.047, "c": 13.658}, "sites": [["Ta", "1a", 0, 0, 0], ["Nb", "1b", 0, 0, 0.5], ["Nb", "2g", 0, 0, 0.25], ["Ru", "2h", 0.5, 0.5, 0.1151], ["Ru", "2h", 0.5, 0.5, 0.3842]], "relaxed_in": "r²SCAN", "starting_structure": "a calculated one from the Alexandria database"}, "values": {"filled_shells": {"Ta 5d": {"electrons_per_atom": 3.7, "centre_eV": -3.76, "lower_mark_eV": -5.5, "upper_mark_eV": -1.4}, "Nb 4d": {"electrons_per_atom": 4.1, "centre_eV": -2.92, "lower_mark_eV": -5.0, "upper_mark_eV": -0.4}, "Ru 4d": {"electrons_per_atom": 7.3, "centre_eV": -3.16, "lower_mark_eV": -5.0, "upper_mark_eV": -1.2}}, "states_at_the_fermi_level_per_eV_per_atom": 0.87, "mean_states_per_eV_per_atom_in_ranges_from_the_fermi_level": {"−1.5 to 0 eV": 0.62, "−0.3 to 0 eV": 0.96, "0 to 0.3 eV": 0.73, "0 to 1.5 eV": 1.14}, "shares_at_the_fermi_level_percent": {"Nb 4d": 43, "Ru 4d": 41, "Ta 5d": 6, "the rest": 10}, "states_at_the_fermi_level_per_eV_per_atom_of_its_element": {"Ta 5d": 0.42, "Nb 4d": 1.0, "Ru 4d": 0.71}}, "ground_state": {"method": "r²SCAN", "program": "our DFT code", "energy_above_hull_meV_per_atom": 61, "magnetic_order": "none"}, "notes_on_the_results": {"notes": ["Within 1.5 eV of the Fermi level the density of states, per eV and atom and averaged over about 0.1 eV, is highest (1.63) at +1.05 eV. Within 1.5 eV of the Fermi level it is lowest (0.33) at −0.80 eV."]}, "run_times": {"this_property": ["Our DFT code, r²SCAN single point with density of states (8 atoms, 432 k-points, 2,420-point k-mesh for the density of states): 11 s on 16 vCPUs (AMD EPYC)."]}}